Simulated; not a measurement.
{"formula": "Ti2N", "space_group": "I4_1/amd", "property": "Bader charges", "method": {"name": "r²SCAN, with Bader's analysis of the density", "program": "our DFT code", "known_error": "In our tests on over 100 crystals, our DFT code's and VASP's mean charges of an element differed by 0.01 e in the median, and by about 0.3 e at most, in perchlorates, where our DFT code's match a calculation with all the electrons."}, "notes": ["A Bader charge is not an oxidation state: in a salt it's usually smaller, and in an alloy it also counts how the atoms share the space.", "Our own script averages the atoms' charges, and gives any maximum of the density on a bond between two like atoms of a non-metal or metalloid to those atoms.", "Electrons between the atoms, as in an electride, count as an atom's unless the density has a maximum there.", "The remaining notes are on the crystal's structure and ground state.", "A real form can lie above another if it is made at high pressure or temperature. DFT can also misrank two forms, as r²SCAN puts rutile above anatase, and hcp Co above bcc."], "caution": "The crystal's structure or ground state is in some doubt; see the notes after the results.", "structure": {"origin_choice": 2, "cell": {"a": 4.128, "c": 8.857}, "sites": [["Ti", "8e", 0, 0.25, 0.1061], ["N", "4a", 0, 0.75, 0.125]], "relaxed_in": "r²SCAN", "starting_structure": "a measured one from the Crystallography Open Database"}, "values": {"mean_charges_e": {"Ti": 1.03, "N": -2.07}, "mean_basin_volumes_Å3": {"Ti": 12.9, "N": 11.9}}, "ground_state": {"method": "r²SCAN", "program": "our DFT code", "energy_above_hull_meV_per_atom": 16, "magnetic_order": "none"}, "notes_on_the_results": {"notes": ["The remaining notes are on the crystal's structure and ground state.", "The crystal lies 16 meV per atom above another structure of this formula, a measured one (COD 1100031) in space group P4_2/mnm."]}, "run_times": {"this_property": ["Our DFT code, r²SCAN single point with Bader charges (6 atoms, 1,152 k-points): 15 s on 4 vCPUs (AMD EPYC)."]}}